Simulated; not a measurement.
{"formula": "Sr4Ti4O11", "space_group": "Pmm2", "property": "Bader charges", "method": {"name": "r²SCAN+U (U = 1.4 eV on Ti), with Bader's analysis of the density", "program": "our DFT code", "known_error": "In our tests on over 100 crystals, our DFT code's and VASP's mean charges of an element differed by 0.01 e in the median, and by about 0.3 e at most, in perchlorates, where our DFT code's match a calculation with all the electrons."}, "notes": ["Sites are numbered by element in the order of the structure's list, and are given only where an element's atoms differ by 0.05 e or more.", "A Bader charge is not an oxidation state: in a salt it's usually smaller, and in an alloy it also counts how the atoms share the space.", "Our own script averages the atoms' charges, and gives any maximum of the density on a bond between two like atoms of a non-metal or metalloid to those atoms.", "Electrons between the atoms, as in an electride, count as an atom's unless the density has a maximum there.", "The remaining notes are on the crystal's structure and ground state.", "r²SCAN+U can choose the wrong magnetic order, or give one to a crystal that really has none."], "caution": "The crystal's structure or ground state is in some doubt; see the notes after the results.", "values": {"mean_charges_e": {"Sr": 1.6, "Ti": 2.15, "O": -1.36}, "charges_of_unlike_sites_e": {"Ti1": 2.3, "Ti2": 2.0, "O1": -1.38, "O2": -1.32, "O3": -1.31, "O4": -1.37, "O5": -1.37}, "mean_basin_volumes_Å3": {"Sr": 16.0, "Ti": 8.5, "O": 13.0}}, "structure": {"cell": {"a": 5.548, "b": 7.81, "c": 5.554}, "sites": [["Sr", "1a", 0, 0, 0.0004], ["Sr", "1b", 0, 0.5, 0], ["Sr", "1c", 0.5, 0, 0.4956], ["Sr", "1d", 0.5, 0.5, 0.4988], ["Ti", "2g", 0, 0.2542, 0.4998], ["Ti", "2h", 0.5, 0.242, 0.9968], ["O", "1a", 0, 0, 0.5185], ["O", "1b", 0, 0.5, 0.475], ["O", "1c", 0.5, 0, 0.972], ["O", "4i", 0.2527, 0.2694, 0.7519], ["O", "4i", 0.2538, 0.2476, 0.2453]], "relaxed_in": "r²SCAN+U (U = 1.4 eV on Ti)", "starting_structure": "a calculated one from the Open Quantum Materials Database"}, "ground_state": {"method": "r²SCAN+U", "program": "our DFT code", "energy_above_hull_meV_per_atom": 45, "magnetic_order": "ferromagnetic", "kind_of_order_is_decided_in_this_method": false}, "notes_on_the_results": {"notes": ["The remaining notes are on the crystal's structure and ground state.", "The crystal's relaxation began in space group Pm with 19 atoms in the primitive cell, and ended within 0.03 Å of the higher symmetry of space group Pmm2.", "The lowest calculated mixture of competing phases rests on the fitted energy of Ti, with which that metal's compounds are usually off by 0.1 eV for each of its atoms, and seldom by over 0.3. Alloys and other metal-rich compounds of Ti are left out in r²SCAN+U, and one of them might lower the mixture.", "The magnetic order is undecided, since the lowest states are too close to rank with confidence.", "The gap depends on the order: in r²SCAN+U and on the same k-points, another state, with opposed spins and no net moment, has a gap of 0.31 eV.", "The crystal comes out as a metal with its U, which suits insulators: a U favours moments, and an order of charges or orbitals that would open a gap can be missed."]}, "run_times": {"this_property": ["Our DFT code, r²SCAN+U single point with Bader charges (19 atoms, 392 k-points, spin-polarised): 4.5 min on 16 vCPUs (AMD EPYC)."]}}